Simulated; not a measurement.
{"property": "cleavage", "host": "RuAl", "host_structure": "B2", "plane": "(1 0 0)", "series": ["The cleavage of B2 RuAl", "The cleavage of B2 crystals on (1 0 0)"], "definition": "The work of separation is the energy to part the crystal at a cut, per unit area, and so is the sum of the two new faces' energies. The rigid one moves the two sides apart with no atom relaxed, and the traction is its slope with the opening. The cut is the one with the lowest relaxed work that was found in the plane's own cell, and the lowest work also counts any wider cell that was searched. Griffith's toughness is the stress intensity at which a sharp mode-I crack on this plane releases the lowest work, by anisotropic elasticity in plane strain. It is given as a range over the directions of the crack's front. It leaves out lattice trapping and plastic flow, so a ductile metal's real toughness is far higher. The z axis is the plane's normal, so a slab's upper face is (1 0 0).", "method": "r²SCAN in VASP 6.6.1 (a patched build), on 12 atoms that are 17.9 Å thick, in a cell of 2.98 × 2.98 Å, with about 12.5 Å of vacuum once they're apart. The learned potential PET-MAD ranked 1 cut of the plane's own cell, and searched the lowest for other forms, in 58 relaxations from shakes and bursts of heat. It searched 2 doubled cells and the 2×2 one likewise, for reconstructions and stepped cuts, in 1338 more. r²SCAN then relaxed the starts that are listed, and every value and structure here is DFT's. No atom was added or removed, and a reconstruction of a longer period would be missed. Proposed forms in which a layer peels off were left out, since in a metastable crystal they begin another phase. So were clean faces on which the search's heat or hard shakes had put an atom on another element's site, or sunk one metal below another, which takes diffusion. The slab's middle, with 4 of its atoms, was held as in the crystal. The rest was relaxed on 98 k-points, and the energy is on 242 k-points, with Methfessel–Paxton smearing of 0.2 eV and, where its faces differ, a dipole correction. A relaxation had that only if the slab has a gap and its two vacuum levels differ by over 1 eV. The closed cell has the same points in the plane, and its cut was opened by lengthening its third vector, with fewer points along that as it opens, which can move the curve's tail by up to 3% of the work. All values are from plane waves to 600 eV and the PAW datasets Ru_sv_GW and Al. Stresses were corrected for the basis's Pulay stress. Moments, parallel on each face, were tried on any d elements among the atoms that lose bonds. A magnetic state is given if it's over 4 meV lower, so where moments are just setting in, a traction can be too high by a few per cent of the peak. PBEsol, RPBE and r²SCAN+rVV10 repeated the key energies, and the traction at r²SCAN's peak, as single points on its structures, strained to their own lattices, but for r²SCAN+rVV10, which is on r²SCAN's. The other functionals had the starting moments of r²SCAN's magnetic states, and tried no others. Bader's charges are from critic2. Neighbours are listed out to 3.15 Å, or to 1.22 times the nearest one's distance if that is more, and gaps are those on the k-mesh. There is no spin–orbit coupling, zero-point motion or temperature.", "known_errors": "The main method missed its check against published measurements, most of them taken from abstracts or at second hand: Griffith's toughness was off by 64% (1.3 MPa√m) at the median of 12 measured planes of metallic crystals, and too low in 9, as plastic flow adds to the real one, and the order was right in 60% of the pairs whose measurements differ by over 30%. The plane of lowest toughness was one that is seen to cleave most readily in 36 of 47 crystals. In a sample of planes, a finer k-mesh or a thicker slab moved the work by under 1%, but by 3% where a face reconstructs deeply. Single points in a second code, our DFT code, on the same structures gave most works within 2%, and all within about 4%. With dispersion a slab still attracts its images: twice the vacuum raised such functionals' works by up to 0.013 J/m², which is 3% of a layered crystal's. A harder search of the wider cells was then added wherever a wider form competes, except in metallic elements, but such a plane may have a still lower one. The traction is that of the cut of the lowest rigid work, and on the learned potential another cut's peak is over 10% lower in 4% of planes.", "doubts": ["Some of these results are doubtful; see the notes after them."], "rigid_work_of_separation_J_per_m2": {"r2SCAN": 6.11, "PBEsol": 6.36, "RPBE": 5.33, "r2SCAN+rVV10": 6.67}, "relaxed_work_of_separation_J_per_m2": {"r2SCAN": 5.63, "PBEsol": 5.95, "RPBE": 4.92, "r2SCAN+rVV10": 6.2}, "relaxed_work_of_separation_in_a_wider_cell_J_per_m2": {"r2SCAN": 5.52, "PBEsol": 5.88, "RPBE": 4.84, "r2SCAN+rVV10": 6.09}, "agreement_on_the_lowest_work": "The methods span 1.25 J/m², or 22% of their mean size.", "peak_traction_GPa": {"r2SCAN": 37.0, "PBEsol": 37.6, "RPBE": 32.8, "r2SCAN+rVV10": 38.2}, "agreement_on_the_traction": "The methods span 5.4 GPa, or 15% of their mean size.", "opening_at_the_peak_r2SCAN_ang": 0.67, "Griffith_toughness_r2SCAN_MPa_sqrt_m": [1.3, 1.32], "stiffness_along_the_normal_r2SCAN_GPa": 344, "cut": {"bonds_broken_in_the_cell": "4 Ru–Al of 2.58 Å, 1 Al–Al of 2.98 Å, 1 Ru–Ru of 2.98 Å", "outermost_atoms": "1 Ru on the upper face and 1 Al on the lower", "gap_between_its_atomic_planes_ang": 1.49, "bonds_broken_per_nm2": 67.5, "rigid_work_per_broken_bond_r2SCAN_eV": 0.56}, "perfect_crystal_r2SCAN": {"space_group": "Pm-3m (221)", "conventional_cell_to_which_the_indices_refer": {"a_ang": 2.981}, "atoms": [{"element": "Al", "neighbours_ang": "8 Ru at 2.582, 6 Al at 2.981", "bader_charge_e": 2.04}, {"element": "Ru", "neighbours_ang": "8 Al at 2.582, 6 Ru at 2.981", "bader_charge_e": -2.04}]}, "rigid_opening_r2SCAN": {"columns": ["opening_ang", "energy_J_per_m2", "traction_GPa", "largest_moment_muB"], "rows": ["0 | 0.0 | 0.01 | –", "0.15 | 0.137 | 17.3 | –", "0.3 | 0.488 | 28.6 | –", "0.45 | 0.95 | 35.1 | –", "0.6 | 1.484 | 36.8 | 0.57", "0.67 | 1.743 | 37.0 | 0.64", "0.8 | 2.221 | 36.3 | 0.74", "1.05 | 3.075 | 31.3 | 0.9", "1.4 | 4.018 | 22.8 | 1.07", "1.9 | 4.907 | 13.6 | 1.18", "2.6 | 5.567 | 6.17 | 1.21", "3.6 | 5.932 | 2.02 | 1.19", "apart | 6.105 | – | 1.15"]}, "starts_on_the_coarser_mesh_r2SCAN": [{"start": "the rigid cut", "work_J_per_m2": 5.71}, {"start": "a trial of moments", "work_J_per_m2": 5.63, "ended": "as the one given"}, {"start": "a shake of the best", "work_J_per_m2": 5.63}, {"start": "the potential's lowest", "cells": 2, "work_J_per_m2": 5.6}, {"start": "the potential's lowest", "cells": 2, "work_J_per_m2": 5.7}, {"start": "a trial of moments", "cells": 2, "work_J_per_m2": 5.52, "ended": "as the one given"}], "relaxed_slab_r2SCAN": {"work_function_eV": {"upper_face": 4.2, "lower_face": 3.19}, "moment_muB_per_cell": 1.23, "outermost_atoms_of_the_upper_face": [{"element": "Ru", "depth_ang": 0.0, "moved_outwards_ang": -0.09, "moved_sideways_ang": 0.0, "neighbours_ang": "4 Al at 2.564, 1 Ru at 2.894, 4 Ru at 2.981", "bader_charge_e": -1.02, "moment_muB": 1.07}, {"element": "Al", "depth_ang": 1.46, "moved_outwards_ang": -0.06, "moved_sideways_ang": 0.0, "neighbours_ang": "4 Ru at 2.549, 4 Ru at 2.564, 1 Al at 2.943, 4 Al at 2.981", "bader_charge_e": 2.03, "moment_muB": -0.03}], "outermost_atoms_of_the_lower_face": [{"element": "Al", "depth_ang": 0.0, "moved_outwards_ang": -0.21, "moved_sideways_ang": 0.0, "neighbours_ang": "4 Ru at 2.437, 1 Al at 2.789, 4 Al at 2.981", "bader_charge_e": 1.64, "moment_muB": 0.0}, {"element": "Ru", "depth_ang": 1.22, "moved_outwards_ang": 0.05, "moved_sideways_ang": 0.0, "neighbours_ang": "4 Al at 2.437, 4 Al at 2.626, 4 Ru at 2.981, 1 Ru at 3.036", "bader_charge_e": -2.61, "moment_muB": 0.0}], "structure": {"cell_ang": [[2.981, 0.0, 0.0], [0.0, 2.981, 0.0], [0.0, 0.0, 28.9]], "atoms_ang": ["Al -1.490 -1.490 6.464", "Ru 0.000 0.000 7.687", "Al -1.490 -1.490 9.253", "Ru 0.000 0.000 10.723", "Al -1.490 -1.490 12.212", "Ru 0.000 0.000 13.702", "Al -1.490 -1.490 15.193", "Ru 0.000 0.000 16.683", "Al -1.490 -1.490 18.155", "Ru 0.000 0.000 19.665", "Al -1.490 -1.490 21.099", "Ru 0.000 0.000 22.558"]}}, "slab_in_the_wider_cell_r2SCAN": {"cell": "4.22 × 4.22 Å", "sort": "a reconstruction of the same cut", "work_function_eV": {"upper_face": 4.36, "lower_face": 3.2}, "moment_muB_per_cell": 1.91, "outermost_atoms_of_the_upper_face": [{"element": "Ru", "depth_ang": 0.0, "neighbours_ang": "1 Al at 2.459, 2 Al at 2.597, 2 Ru at 2.647, 1 Al at 2.685, 1 Ru at 2.912", "bader_charge_e": -0.98, "moment_muB": 0.89}, {"element": "Al", "depth_ang": 1.47, "neighbours_ang": "1 Ru at 2.459, 1 Ru at 2.490, 2 Ru at 2.554, 2 Ru at 2.597, 1 Ru at 2.608, 1 Ru at 2.685, 2 Al at 2.823, 1 Al at 2.940, 2 Al at 3.147", "bader_charge_e": 2.02, "moment_muB": -0.02}], "outermost_atoms_of_the_lower_face": [{"element": "Al", "depth_ang": 0.0, "neighbours_ang": "4 Ru at 2.437, 1 Al at 2.789, 4 Al at 2.981", "bader_charge_e": 1.66, "moment_muB": 0.0}, {"element": "Ru", "depth_ang": 1.22, "neighbours_ang": "4 Al at 2.437, 4 Al at 2.626, 4 Ru at 2.981, 1 Ru at 3.036", "bader_charge_e": -2.63, "moment_muB": 0.0}], "structure": {"cell_ang": [[2.981, -2.981, 0.0], [2.981, 2.981, 0.0], [0.0, 0.0, 28.9]], "atoms_ang": ["Al -1.490 -1.490 6.464", "Ru 0.000 0.000 7.687", "Al -1.491 -1.491 9.254", "Ru 0.000 0.000 10.724", "Al -1.490 -1.491 12.212", "Ru 0.000 0.000 13.702", "Al -1.490 -1.491 15.193", "Ru 0.000 0.000 16.683", "Al -1.506 -1.506 18.159", "Ru -0.031 -0.031 19.665", "Al -1.572 -1.572 21.097", "Ru -0.179 -0.179 22.569", "Al 1.490 -1.491 6.464", "Ru 2.981 0.000 7.687", "Al 1.491 -1.490 9.254", "Ru 2.981 0.000 10.724", "Al 1.491 -1.491 12.212", "Ru 2.981 0.000 13.702", "Al 1.491 -1.491 15.193", "Ru 2.981 0.000 16.683", "Al 1.506 -1.475 18.159", "Ru 3.012 0.031 19.665", "Al 1.572 -1.409 21.097", "Ru 3.160 0.179 22.569"]}}, "notes_on_the_results": {"doubts": ["From either of two starts, a single point for PBEsol's value kept under half the moments of the state that it repeats, so it may be another magnetic state's.", "From either of two starts, a single point for RPBE's value kept under half the moments of the state that it repeats, so it may be another magnetic state's.", "r²SCAN gave the host's atoms at the faces moments of up to 1.15 μB, though the crystal isn't a magnet. It tends to overstate metals' magnetism."]}, "run_times": ["r²SCAN relaxation of the crystal, in VASP (2 atoms): 242 s on 16 vCPUs (AMD EPYC).", "a search of cuts and their faces on the learned potential PET-MAD (12 atoms): 103 s on 16 vCPUs (Intel Xeon).", "r²SCAN relaxation of a slab, in VASP, 2 runs (12 atoms): 558 to 713 s each on 16 vCPUs (AMD EPYC, Intel Xeon).", "r²SCAN relaxation of a slab, from a shake, in VASP (12 atoms): 3,208 s on 16 vCPUs (AMD EPYC).", "r²SCAN single point of the closed cell, in VASP (12 atoms): 144 s on 16 vCPUs (AMD EPYC).", "r²SCAN single point of a slab, in VASP, 2 runs (12 atoms): 1,019 to 1,251 s each on 16 vCPUs (AMD EPYC).", "r²SCAN single point of a partly opened cut, in VASP, 11 runs (12 atoms): 281 to 1,254 s each on 16 vCPUs (AMD EPYC, Intel Xeon).", "PBEsol relaxation of the crystal, in VASP (2 atoms): 28 s on 16 vCPUs (AMD EPYC).", "PBEsol single point of the closed cell, in VASP (12 atoms): 81 s on 16 vCPUs (AMD EPYC).", "PBEsol single point of a slab, in VASP, 4 runs (12 atoms): 462 to 549 s each on 16 vCPUs (AMD EPYC, Intel Xeon).", "PBEsol single point of a partly opened cut, in VASP, 2 runs (12 atoms): 368 to 436 s each on 16 vCPUs (AMD EPYC).", "RPBE relaxation of the crystal, in VASP (2 atoms): 31 s on 16 vCPUs (AMD EPYC).", "RPBE single point of the closed cell, in VASP (12 atoms): 156 s on 16 vCPUs (AMD EPYC).", "RPBE single point of a slab, in VASP, 4 runs (12 atoms): 556 to 611 s each on 16 vCPUs (AMD EPYC).", "RPBE single point of a partly opened cut, in VASP, 2 runs (12 atoms): 412 to 427 s each on 16 vCPUs (AMD EPYC).", "r²SCAN+rVV10 single point of the closed cell, in VASP (12 atoms): 237 s on 16 vCPUs (Intel Xeon).", "r²SCAN+rVV10 single point of a slab, in VASP, 2 runs (12 atoms): 883 to 1,019 s each on 16 vCPUs (Intel Xeon).", "r²SCAN+rVV10 single point of a partly opened cut, in VASP (12 atoms): 504 s on 16 vCPUs (AMD EPYC).", "a search of faces in a wider cell on the learned potential PET-MAD, 7 runs (24 to 48 atoms): 241 to 1,874 s each on 16 vCPUs (AMD EPYC, Intel Xeon).", "r²SCAN relaxation of a slab, in VASP, 5 runs (24 atoms): 594 to 4,219 s each on 32 vCPUs (AMD EPYC, Intel Xeon).", "r²SCAN single point of a slab, in VASP, 2 runs (24 atoms): 1,822 to 1,920 s each on 32 vCPUs (AMD EPYC, Intel Xeon).", "PBEsol single point of a slab, in VASP, 4 runs (24 atoms): 921 to 1,411 s each on 32 vCPUs (AMD EPYC).", "RPBE single point of a slab, in VASP, 4 runs (24 atoms): 701 to 1,238 s each on 32 vCPUs (AMD EPYC, Intel Xeon).", "r²SCAN+rVV10 single point of a slab, in VASP, 2 runs (24 atoms): 1,466 to 2,373 s each on 32 vCPUs (AMD EPYC, Intel Xeon).", "r²SCAN phonons and stiffness of the unstrained crystal, in VASP (32 atoms): 1,253 s on 32 vCPUs (AMD EPYC)."]}